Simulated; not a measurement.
{"formula": "AgNbO3", "space_group": "Pm-3m", "property": "Seebeck coefficient against doping and temperature", "of": {"carriers": "electrons"}, "method": {"name": "Boltzmann equation at a constant relaxation time, on r²SCAN's bands with spin–orbit coupling", "program": "The DFT code and BoltzTraP2 26.3.1", "known_error": "In our only tests with gaps over 1 eV in r²SCAN, on three oxides and TiCoSb, whose gaps reach 2.2 eV, it fell short of all 14 measured coefficients, typically by a third."}, "notes": ["BoltzTraP2 interpolated the bands from 212 k-points that symmetry leaves distinct, and misses further points near the edges by about 1 meV.", "Each mass is that of one parabolic band with as many electrons and the same conductivity or Seebeck coefficient.", "While one sign of carrier conducts, the coefficient depends on how the relaxation time changes with energy, and not on its length. The second set of values has scattering in proportion to the density of states, which in doped crystals missed measurements by more, nearly always falling short, and sometimes had the wrong sign.", "The highest power factor is sought among the dopings of 10¹⁷ to 10²¹ per cm³ that give the coefficient the carriers' own sign, and leave the Fermi level within 0.5 eV of the gap.", "Doping only moves the Fermi level in the static crystal's bands, which is crude at 10²¹ per cm³. Phonon drag and polarons are left out, and whether the crystal can be so doped or so heated isn't calculated.", "The remaining notes are on the crystal's structure and ground state.", "A real form can lie above another if it is made at high pressure or temperature. DFT can also misrank two forms, as r²SCAN puts rutile above anatase, and hcp Co above bcc.", "r²SCAN puts Cu's and Ag's filled d levels too high, so such a compound's gap is typically 0.8 to 1.5 eV too narrow, and can close."], "caution": "Some of these results are doubtful; see the notes after them.", "structure": {"cell": {"a": 3.961}, "sites": [["Ag", "1a", 0, 0, 0], ["Nb", "1b", 0.5, 0.5, 0.5], ["O", "3c", 0, 0.5, 0.5]], "relaxed_in": "r²SCAN", "starting_structure": "a calculated one from the Materials Project"}, "values": {"net_doping_per_cm3": [1e+18, 1e+19, 1e+20, 1e+21], "seebeck_coefficient_microvolt_per_K": {"300 K": [-577, -380, -196, -63], "600 K": [-675, -477, -283, -109], "900 K": [-724, -526, -329, -143]}, "seebeck_coefficient_with_scattering_by_density_of_states_microvolt_per_K": {"300 K": [-512, -316, -137, -50], "600 K": [-616, -419, -229, -86], "900 K": [-677, -479, -285, -117]}, "conductivity_over_relaxation_time_1e18_per_ohm_m_s": {"300 K": [0.063, 0.63, 6.2, 55], "600 K": [0.059, 0.59, 5.8, 53], "900 K": [0.055, 0.55, 5.5, 51]}, "undoped_seebeck_coefficient_microvolt_per_K": {"900 K": -818}, "undoped_seebeck_coefficient_with_scattering_by_density_of_states_microvolt_per_K": {"900 K": -1020}, "undoped_conductivity_over_relaxation_time_1e18_per_ohm_m_s": {"900 K": 0.00066}, "undoped_carriers_of_each_sign_per_cm3": {"900 K": 1.1e+16}, "fermi_level_above_the_conduction_band_bottom_eV": {"300 K": [-0.11, -0.05, 0.03, 0.17], "600 K": [-0.27, -0.15, -0.03, 0.15], "900 K": [-0.46, -0.28, -0.1, 0.13]}, "conductivity_mass_in_electron_masses": {"300 K": [0.44, 0.45, 0.45, 0.51], "600 K": [0.48, 0.48, 0.48, 0.53], "900 K": [0.51, 0.51, 0.51, 0.55]}, "seebeck_mass_in_electron_masses": {"300 K": [1.9, 1.9, 2.0, 2.1], "600 K": [2.0, 2.0, 2.1, 2.0], "900 K": [2.0, 2.0, 2.0, 1.9]}, "highest_power_factor_over_relaxation_time_1e10_W_per_m_K2_s": {"300 K": 29, "600 K": 70, "900 K": 110}, "doping_at_that_power_factor_per_cm3": {"300 K": 4e+20, "600 K": 5e+20, "900 K": 8e+20}, "seebeck_coefficient_at_that_power_factor_microvolt_per_K": {"300 K": -112, "600 K": -152, "900 K": -163}, "gap_of_these_bands_eV": 1.79}, "ground_state": {"method": "r²SCAN", "program": "dft", "energy_above_hull_meV_per_atom": 45, "magnetic_order": "none"}, "notes_on_the_results": {"notes": ["The bands have a gap of 1.79 eV, against a gap of 1.80 eV without spin–orbit coupling.", "Within 0.3 eV of their bottom, the conduction bands have minima at X (3 valleys), at Γ (one valley, shared by 2 bands, 0.10 eV higher) and at Γ (one valley, 0.24 eV higher). Valleys with a barrier of under 15 meV between them count as one.", "The undoped values hang on the gap, and the coefficient above all on the assumption that electrons and holes have the same relaxation time. At 900 K they hold only for a perfect crystal, since a real one's defects can outnumber so few carriers. At 900 K the coefficient can be tens of μV/K off, since the sums count no state over 18 kT from the Fermi level. At 300 and 600 K the gap is too wide for the sums to give them.", "The remaining notes are on the crystal's structure and ground state.", "The crystal lies 45 meV per atom above another structure of this formula, one built by analogy in space group C2/m.", "Another structure of this formula, a measured one (COD 1100916) in space group Pbcm, lies 29 meV per atom below the crystal."]}, "run_times": {"this_property": ["r²SCAN+SOC single point with band energies, 2 runs (5 atoms, 128 k-points): 8 s (bands at 40 k-points) and 11 s (bands at 82 k-points) on 4 vCPUs (AMD EPYC).", "r²SCAN+SOC single point with band energies (5 atoms, 128 k-points, bands at 126 k-points): 8 s on 16 vCPUs (AMD EPYC).", "BoltzTraP2, band interpolation and Boltzmann transport (5 atoms, 9 bands, 212 irreducible k-points): 7 s on 4 vCPUs (Intel Xeon).", "BoltzTraP2, band interpolation and search for valleys (5 atoms, 9 bands, 212 irreducible k-points): 3 s on 4 vCPUs (Intel Xeon).", "Together these used 4.1 vCPU-minutes."]}}